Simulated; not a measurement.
{"formula": "YMoF6", "space_group": "R-3", "property": "electric field gradients and quadrupole couplings", "method": {"name": "r²SCAN+U (U = 2.7 eV on Mo)", "program": "dft", "known_error": "In our tests on 74 crystals, none a known magnet or with a U, 83 quadrupole couplings lay typically 10% from the measured ones, but small ones can be far off, and in four salts with nearly degenerate d orbitals Fe's Mössbauer splittings were mostly 1.6 to 3 times too large."}, "notes": ["The gradients are for atoms at rest. Vzz is the tensor's principal value of largest size. A coupling is the size of eQVzz/h, for the isotope's tabulated quadrupole moment Q (Stone, IAEA, INDC(NDS)-0833, 2021).", "The gradients are those of the magnetic state, whose order, uneven filling of the orbitals or slight distortion can give a site a gradient or an asymmetry that the structure's symmetry forbids. Where it makes a site's atoms differ, the largest is given. An NQR line leaves out the hyperfine field of that order, which would split it.", "The remaining notes are on the crystal's structure and ground state.", "The gap in r²SCAN+U may be too narrow, but a U on Mo or W can also open a gap in a crystal that is really a metal.", "r²SCAN+U can choose the wrong magnetic order, or give one to a crystal that really has none."], "values": {"sites": {"Y": {"Vzz_1e21_V_per_m2": -0.39, "asymmetry": 0.0}, "Mo": {"Vzz_1e21_V_per_m2": -0.171, "asymmetry": 0.0, "Vzz_axis": "along c", "isotope": "95Mo", "quadrupole_coupling_size_MHz": 0.091, "highest_NQR_line_MHz": 0.027}, "F": {"Vzz_1e21_V_per_m2": 8.47, "asymmetry": 0.05}}}, "structure": {"cell": {"a": 5.802, "c": 14.71}, "sites": [["Y", "3a", 0, 0, 0], ["Mo", "3b", 0, 0, 0.5], ["F", "18f", 0.0094, 0.4328, 0.2479]], "relaxed_in": "r²SCAN+U (U = 2.7 eV on Mo)", "starting_structure": "a calculated one from the Alexandria database"}, "ground_state": {"method": "r²SCAN+U", "program": "dft", "energy_above_hull_meV_per_atom": 53, "magnetic_order": "antiferromagnetic"}, "notes_on_the_results": {"notes": ["By Löwdin's projections, Mo's d orbitals hold 4.01 electrons, and dxy + dx²−y² − (dxz + dyz)/2 − dz² is 0.00, with z along the axis of Vzz. These counts move charge from anions to cations, so they compare only between sites with like neighbours, and to about 0.03 electron. A positive imbalance makes Vzz more positive, but uneven p orbitals, which aren't counted, often outweigh it."]}, "run_times": {"this_property": ["r²SCAN+U single point with electric field gradients (16 atoms, 196 k-points, spin-polarised): 19 s on 16 vCPUs (AMD EPYC).", "r²SCAN+U single point (16 atoms, 196 k-points, spin-polarised): 21 s on 16 vCPUs (AMD EPYC).", "Together these used 11 vCPU-minutes."]}}